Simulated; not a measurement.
{"formula": "MoSeS", "space_group": "R3m", "property": "point defect", "of": {"defect": "S on Mo's site"}, "method": {"name": "r²SCAN+rVV10 supercell at one k-point, searched from several starting structures in PBEsol, corrected for its size, and set against HSE06's band edges", "program": "VASP 6.6.1, with our DFT code for the band edges and the permittivity, and pydefect 0.10.1 for the correction", "known_error": "This sort of defect wasn't checked systematically, but donors' levels deeper than 0.1 eV were 0.4 eV from measured ones on average, and anion vacancies' 0.6 eV; formation energies were 0.5 eV off for Schottky and Frenkel pairs, nearly all in halides, and a like calculation of neutral oxygen vacancies was 0.8 eV off."}, "notes": ["Charges from +2 to −4 were calculated, in a supercell of 48 atoms whose images lie 9.8 Å apart. There, at one mean-value k-point, away from Γ, VASP relaxed 27 defect structures with PBEsol, and then, with r²SCAN+rVV10, the best at each charge that the defect held. A relaxation stops, often at its first step in the second functional, once it is predicted to gain under 4 meV more in the first or 8 meV in the second, and that gain is counted. One that runs out of steps may have up to 50 meV left. The size correction (after Kumagai and Oba) uses a static permittivity of 6.6 to 16.0 by axis."], "caution": "Some of these results are doubtful; see the notes after them.", "structure": {"cell": {"a": 3.24, "c": 19.014}, "sites": [["Mo", "3a", 0, 0, 0], ["Se", "3a", 0, 0, 0.4223], ["S", "3a", 0, 0, 0.2534]], "relaxed_in": "r²SCAN+rVV10", "starting_structure": "a calculated one from the Open Quantum Materials Database"}, "values": {"host_band_gap_eV": 1.37, "stable_charges": [0, -1, -2], "transition_levels": [{"charges": "0/-1", "above_valence_band_eV": 0.63, "below_conduction_band_eV": 0.74}, {"charges": "-1/-2", "above_valence_band_eV": 1.13, "below_conduction_band_eV": 0.23}], "formation_energy_with_fermi_level_at_valence_band_top_eV": {"+1": 4.13, "0": 3.73, "-1": 4.36, "-2": 5.49, "-3": 7.19}, "formation_energy_with_fermi_level_in_mid_gap_eV": 3.67, "growth_for_these_energies": {"favours_the_defect": "most", "chemical_potentials_from_elements_at_0_K_eV": {"S": -0.35, "Mo": -2.27}, "in_equilibrium_with": ["the phases into which the crystal would decompose, in its place", "elemental Se", "solid MoS₂ from the Materials Project"]}, "opposite_growth": {"chemical_potentials_from_elements_at_0_K_eV": {"S": -1.49, "Mo": 0.0}, "in_equilibrium_with": ["the phases into which the crystal would decompose, in its place", "elemental Mo", "solid Mo₃Se₄S₂ from our own calculations"], "adds_to_formation_energy_eV": 3.4}, "unpaired_electrons": {"0": 0, "-1": 1, "-2": 0}, "capture_of_a_carrier": {"charge_before": 0, "captures": "electron", "zero_phonon_line_eV": 0.74, "relaxation_energy_eV": 0.04, "mean_phonon_energy_meV": null, "huang_rhys_factor": null, "classical_barrier_to_nonradiative_capture_eV": null, "emission_peak_if_radiative_eV": 0.7, "emission_width_at_300_K_eV": 0.1}}, "ground_state": {"method": "r²SCAN+rVV10", "program": "our DFT code", "energy_above_hull_meV_per_atom": 7, "magnetic_order": "none"}, "notes_on_the_results": {"notes": ["Aligned by the mean electrostatic potential, HSE06's valence-band top lies 0.24 eV below r²SCAN+rVV10's, and its conduction-band bottom 0.19 eV above r²SCAN+rVV10's, whose gap is 0.94 eV with the supercell's settings. Unless it is said below, a deep level stays put while those edges move, so its depth changes by that edge's shift.", "No positive state was found to be stable in the gap (though the crossing (+1/0) lies only 0.41 eV inside the valence band).", "At a charge of 0, it has 2 S at 2.33 Å, 2 Se at 2.43 Å and 2 Mo at 2.61 Å, where Mo had 3 S at 2.41 Å and 3 Se at 2.52 Å (of which 1 Se is now 3.30 Å away and 1 S is now 3.16 Å away), and lies 0.8 Å off the site. At a charge of −1, with one unpaired electron and 65% of the atoms' spin on two Mo, it has 2 S at 2.33 Å, 2 Se at 2.45 Å and 2 Mo at 2.62 Å, where Mo had 3 S at 2.41 Å and 3 Se at 2.52 Å (of which 1 Se is now 3.28 Å away and 1 S is now 3.15 Å away), and lies 0.8 Å off the site. At a charge of −2, it has 2 S at 2.30 Å, 2 Se at 2.48 Å and 2 Mo at 2.63 Å, where Mo had 3 S at 2.41 Å and 3 Se at 2.52 Å (of which 1 Se is now 3.31 Å away and 1 S is now 3.09 Å away), and lies 0.8 Å off the site.", "These energies put the crystal 7 meV per atom above its competing phases of other formulas, which is within the functional's error, so it is taken as level with them, which narrows the chemical potentials' range or fixes them.", "At a charge of 0 the defect can capture an electron from the conduction-band bottom, which frees 0.74 eV. The atoms then move, by 0.7 amu^½ Å in mass-weighted distance, and give 0.04 eV to phonons, so the emission peaks at 0.70 eV. They relax too little within the cell for the phonons' energy to be told from noise, but by a classical estimate the band is 0.10 eV wide at half its height at 300 K. As it came, that energy is 32 meV, for a Huang–Rhys factor of 1.1, which is only for information. The two states' parabolas cross 3.5 eV up, which is the classical barrier to capture without light. Any error in HSE06's gap passes into these energies. With so little relaxation the barrier can't be told from noise either. In our tests in GaN, this method's emission peaks were 0.15 to 0.9 eV too low.", "That near the conduction-band bottom, and at so high a charge, (−1/−2) may not lie in the gap at all, given the error of the correction for the cell's size. Not every starting structure settled in the search for a distortion that traps a hole at a charge of −2, so a lower state at a charge of −1 may have been missed.", "With the Fermi level at the valence-band top, the formation energy is 4.93 eV at a charge of +2 and 9.57 eV at −4. By these runs those charges are never stable, and in a larger cell the defect may not keep them.", "At a charge of +1, where it isn't stable, the last carriers may be the band's own, which only so small a cell holds near the defect. Only the nearest neighbours are listed, so longer bonds may be left out.", "The remaining notes are on the crystal's structure and ground state.", "At its size, the gap in r²SCAN+rVV10 is typically 20 to 40% too narrow, by our tests, and can be under half the real one."]}, "run_times": {"this_property": ["Our DFT code, r²SCAN single point, 2 runs (3 atoms): 4 s (196 k-points) and 4 s (722 k-points) on 4 vCPUs (AMD EPYC).", "Our DFT code, r²SCAN single point with band energies, 3 runs (3 atoms): from 3 s (196 k-points, bands at 37 k-points) to 7 s (432 k-points, bands at 4 k-points) on 4 vCPUs (AMD EPYC), summing to 15 s.", "Our DFT code, HSE06 single point with band energies (3 atoms, 432 k-points, bands at 3 k-points): 31 s on 16 vCPUs (AMD EPYC).", "Our DFT code, r²SCAN DFPT Γ-point phonons, permittivity and Born charges with their ground state (3 atoms, 338 k-points, further k-points of its own for the field's response): 37 s on 4 vCPUs (AMD EPYC).", "pydefect, finite-size charge corrections, 29 runs: 2 to 4 s each on 4 vCPUs, summing to 78 s.", "Its runs, timed or not, include those on the perfect crystal, and any on an element, but not those behind its hull of competing phases."]}}